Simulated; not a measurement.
{"formula": "CsCdRhBr6", "space_group": "P312", "property": "band gap", "method": {"name": "HSE06, without phonons or spin–orbit coupling, but for the values that name the coupling", "program": "dft", "known_error": "In our tests on 13 compounds of Ru, Rh or Os without moments, to which it gave under 2.3 eV, HSE06's gap was always wider than the measured one, by 0.35 eV on average."}, "notes": ["If this gap lies between the filled and the empty d levels of Rh, excitations within that shell can absorb light far below it.", "HSE06's band edges were sought on its k-mesh, at points where the ground state's bands lie at or near their edges, and where its own levels pointed to a narrower gap. So a place that symmetry doesn't fix is usually taken from those bands, and is only rough.", "Coordinates of k are in the reciprocal axes of the conventional cell."], "structure": {"cell": {"a": 6.788, "c": 8.079}, "sites": [["Cs", "1a", 0, 0, 0], ["Cd", "1d", "1/3", "2/3", 0.5], ["Rh", "1f", "2/3", "1/3", 0.5], ["Br", "6l", 0.3749, 0.0304, 0.6811]], "relaxed_in": "r²SCAN+rVV10", "starting_structure": "a calculated one from the Alexandria database"}, "values": {"band_gap_eV": 3.2, "gap_type": "indirect, but nearly direct", "valence_top_at": "M", "conduction_bottom_at": "near k = (0.67, −0.33, 0.1)", "least_direct_gap_eV": 3.21, "least_direct_gap_at": "near k = (0.67, −0.33, 0.1)", "band_gap_with_spin_orbit_eV": 3.15}, "ground_state": {"method": "r²SCAN+rVV10", "program": "dft", "energy_above_hull_meV_per_atom": 64, "band_gap_eV": 2.04, "magnetic_order": "none"}, "notes_on_the_results": {"notes": ["The gap with spin–orbit coupling is HSE06's, less the 0.05 eV that the coupling takes from the gap in r²SCAN on this structure."]}, "run_times": {"this_property": ["HSE06 single point with band energies (9 atoms, 48 k-points, bands at 6 k-points): 62 s on 16 vCPUs (Intel Xeon).", "r²SCAN single point, 2 runs (9 atoms): 11 s (48 k-points) and 24 s (150 k-points) on 4 vCPUs (Intel Xeon).", "r²SCAN single point with band energies, 4 runs (9 atoms, 48 k-points): from 16 s (bands at 21 k-points) to 35 s (bands at 45 k-points) on 4 vCPUs (Intel Xeon), summing to 98 s.", "r²SCAN+SOC single point with band energies (9 atoms, 48 k-points, with a search for the band edges over many further k-points): 18 s on 16 vCPUs (AMD EPYC).", "Together these used 30 vCPU-minutes.", "Of these, the runs added for a study of the band edges with spin–orbit coupling (methods run: r²SCAN, r²SCAN+SOC) used 14 vCPU-minutes.", "A calculation may also rest on runs that weren't added for it."]}}